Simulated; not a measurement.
{"material": "amorphous Si₃₅Ba₃₃Al₃₂ oxynitride with 24% N", "family": "silicate glasses and oxynitrides", "design": {"base": "Al", "second": "Si", "second_percent": 35, "third": "Ba", "third_percent": 33, "fourth": null, "fourth_percent": 0, "nitrogen": 24}, "nominal_atomic_percent": {"Al": 13.63, "Ba": 14.05, "N": 13.78, "O": 43.63, "Si": 14.9}, "method": "One cell of this glass, which learned potentials quenched from the melt and DFT then relaxed. One cell's values scatter about the glass's. Springs kept the hot anions from pairing. So fast a quench leaves more disorder than a real glass has, and the composition may really crystallise or unmix. VASP then calculated the cells in r²SCAN+rVV10 at one k-point, without spin. A cell counts as relaxed if no force is over 0.15 eV/Å. A learned potential proposes how the ions follow a strain or a field, and directions in which it slides are pinned. That can leave one cell's modulus a fifth too high. The moduli are Voigt's averages, an upper bound. Neighbours are counted within 1.32 times the cation's usual distance to its three nearest anions, and their means are over the cations. The mean bond length averages each kind of bond's median. The formation energy is from the elements' crystals and molecules, whose runs had their own cutoff and k-meshes, with no correction. The electrons' responses are plain r²SCAN's. The spectrum is of independent electrons on a finer mesh, with the empty bands raised by HSE06's shift. Tauc's line is fitted where α is 30,000 to 200,000 per cm, and no gap is given where it ends well below the cells' lowest transitions. The index is at 633 nm, from ε∞ in a finite field, with that spectrum's dispersion.", "check_against_measurements": {"summary": "Against measurements on dense films and bulk glasses of oxides and oxynitrides, this method's mean error, and its root-mean-square error in a change, were: density 1% low and 5% (45 cases); Young's modulus 18% low and 21% (29 cases); index 1% high and 3% (34 cases); dielectric constant κ 3% low and 37% (76 cases); Tauc gap 13% low and 23% (31 cases, and 1 with no value). Over amorphous materials of all sorts, they were 1% high and 2% for 50 bond lengths, and 1% high and 13% for 53 coordination numbers. No formation energy or thermal conductivity was compared.", "properties": {"density": {"bar": "met", "least_change_taken_as_resolved": "12%"}, "Young's modulus": {"bar": "missed, with an error in a change of 21% (23% among films), against a bar of 11% and 64% for predicting no change", "least_change_taken_as_resolved": "26%"}, "refractive index": {"bar": "missed, with an error in a change of 4.1% among films, against a bar of 3.5% and 19% for predicting no change", "least_change_taken_as_resolved": "7%"}, "dielectric constant κ": {"bar": "missed, with an error in a change of 37% (45% among films), against a bar of 15% and 90% for predicting no change", "least_change_taken_as_resolved": "45%"}, "Tauc gap": {"bar": "missed, with an error in a change of 23%, against a bar of 9% and 39% for predicting no change", "least_change_taken_as_resolved": "26%"}, "mean bond length": {"bar": "missed, with an error in a change of 2.7% among films, against a bar of 2% and 22% for predicting no change", "least_change_taken_as_resolved": "4%"}, "mean coordination number": {"bar": "missed, with an error in a change of 13% (15% among films), against a bar of 10% and 69% for predicting no change", "least_change_taken_as_resolved": "17%"}}}, "atoms_in_the_cell": {"Al": 13, "Ba": 14, "N": 13, "O": 44, "Si": 15}, "density_g_per_cm3": 3.876, "youngs_modulus_gpa": 74.751, "mean_coordination": 4.976, "mean_bond_length_angstrom": 2.224, "formation_energy_ev_per_atom": -2.714, "bulk_modulus_gpa": 57.368, "shear_modulus_gpa": 29.135, "failures": [], "structure_from_the_learned_potential": {"cubic_cell_side_angstrom": 11.572, "positions_angstrom": {"Al": [[2.281, 11.175, 7.387], [7.737, 6.891, 6.437], [8.145, 4.705, 8.308], [4.252, 9.998, 2.707], [10.249, 5.005, 6.377], [3.081, 8.901, 9.471], [8.57, 7.051, 1.005], [6.486, 9.333, 4.7], [9.249, 2.097, 7.317], [9.885, 1.867, 4.124], [3.587, 1.233, 11.426], [11.209, 2.914, 8.954], [11.231, 9.686, 7.05]], "Ba": [[11.275, 6.88, 9.239], [6.398, 7.037, 10.009], [0.552, 2.501, 1.304], [3.732, 2.806, 3.718], [0.431, 10.018, 3.793], [3.542, 4.871, 7.582], [0.8, 1.873, 5.863], [11.159, 11.18, 10.246], [0.774, 6.774, 1.461], [6.922, 3.854, 5.241], [4.471, 6.814, 4.121], [5.369, 10.876, 8.027], [7.579, 1.975, 10.391], [7.07, 0.081, 2.46]], "N": [[7.817, 10.531, 4.512], [9.968, 6.239, 0.056], [9.199, 1.198, 5.718], [4.771, 9.137, 10.016], [2.989, 9.552, 7.746], [2.938, 0.357, 5.839], [3.341, 2.735, 10.271], [0.638, 8.183, 6.69], [6.947, 6.228, 0.793], [3.776, 9.89, 0.985], [2.784, 6.907, 6.144], [8.926, 5.904, 5.297], [0.354, 5.419, 5.678]], "O": [[10.164, 9.411, 8.494], [5.682, 9.137, 3.129], [8.165, 10.796, 7.284], [4.947, 0.216, 10.979], [0.972, 9.653, 1.382], [5.16, 10.203, 5.617], [9.028, 7.281, 2.716], [8.241, 4.53, 10.072], [7.999, 8.127, 7.714], [8.351, 4.733, 2.956], [1.863, 9.539, 10.568], [6.612, 7.711, 5.372], [1.323, 3.811, 3.54], [2.183, 4.635, 0.503], [10.847, 4.209, 10.09], [10.517, 3.374, 7.273], [5.227, 4.802, 2.634], [8.693, 11.396, 0.006], [11.269, 1.068, 3.461], [10.184, 10.16, 5.756], [9.553, 5.672, 7.867], [1.424, 3.11, 8.189], [7.812, 3.047, 7.737], [4.521, 0.098, 3.48], [0.674, 1.896, 10.131], [2.125, 0.287, 0.284], [9.455, 3.529, 0.659], [2.703, 0.732, 8.71], [4.887, 4.638, 11.547], [6.487, 10.003, 0.373], [10.797, 5.475, 3.162], [9.878, 1.598, 8.915], [3.078, 9.757, 4.016], [8.684, 8.646, 0.17], [8.68, 2.192, 2.821], [4.582, 4.219, 5.539], [0.528, 11.139, 7.483], [3.698, 2.474, 1.136], [1.149, 7.396, 3.931], [6.892, 5.656, 7.505], [6.917, 3.402, 1.203], [10.485, 3.479, 4.665], [7.76, 9.903, 9.622], [2.415, 7.336, 8.836]], "Si": [[4.959, 10.123, 11.332], [9.248, 5.983, 3.625], [0.092, 4.563, 4.221], [7.984, 9.989, 11.272], [8.382, 3.507, 1.914], [8.806, 11.074, 5.699], [9.616, 4.755, 11.02], [8.554, 9.519, 8.232], [2.165, 10.201, 0.48], [1.173, 6.95, 5.486], [3.47, 3.788, 0.086], [6.007, 4.942, 1.225], [3.881, 10.95, 4.897], [2.307, 8.07, 7.274], [2.1, 2.117, 9.314]]}}, "structure_relaxed_by_dft": {"cubic_cell_side_angstrom": 11.533, "positions_angstrom": {"Al": [[2.269, 11.141, 7.356], [7.679, 6.868, 6.431], [8.119, 4.681, 8.296], [4.218, 9.966, 2.704], [10.214, 5.026, 6.388], [3.078, 8.867, 9.428], [8.553, 7.043, 1.009], [6.445, 9.287, 4.684], [9.217, 2.075, 7.295], [9.862, 1.84, 4.091], [3.585, 1.225, 11.382], [11.171, 2.915, 8.924], [11.182, 9.633, 7.019]], "Ba": [[11.269, 6.87, 9.277], [6.355, 7.009, 9.976], [0.559, 2.513, 1.283], [3.714, 2.788, 3.686], [0.377, 9.963, 3.777], [3.632, 4.868, 7.605], [0.83, 1.93, 5.837], [11.127, 11.148, 10.214], [0.799, 6.749, 1.462], [6.911, 3.816, 5.196], [4.416, 6.78, 4.05], [5.341, 10.907, 8.003], [7.523, 1.946, 10.358], [7.045, 0.071, 2.428]], "N": [[7.748, 10.521, 4.503], [9.946, 6.207, 0.091], [9.196, 1.181, 5.694], [4.766, 9.127, 9.962], [2.982, 9.518, 7.704], [2.965, 0.403, 5.848], [3.364, 2.724, 10.212], [0.643, 8.141, 6.657], [6.94, 6.212, 0.78], [3.755, 9.824, 0.978], [2.793, 6.862, 6.128], [8.888, 5.896, 5.304], [0.349, 5.389, 5.662]], "O": [[10.126, 9.371, 8.472], [5.637, 9.088, 3.118], [8.124, 10.787, 7.276], [4.964, 0.218, 10.968], [0.949, 9.613, 1.372], [5.137, 10.17, 5.613], [8.964, 7.299, 2.731], [8.211, 4.49, 10.057], [7.934, 8.11, 7.702], [8.322, 4.726, 2.948], [1.842, 9.477, 10.523], [6.548, 7.665, 5.363], [1.326, 3.848, 3.479], [2.195, 4.647, 0.467], [10.821, 4.207, 10.059], [10.465, 3.378, 7.243], [5.213, 4.762, 2.61], [8.664, 11.368, 0.04], [11.25, 1.042, 3.425], [10.103, 10.069, 5.741], [9.522, 5.679, 7.882], [1.424, 3.123, 8.157], [7.773, 3.023, 7.71], [4.515, 0.106, 3.467], [0.677, 1.905, 10.1], [2.122, 0.277, 0.267], [9.44, 3.496, 0.67], [2.679, 0.715, 8.695], [4.893, 4.631, 11.475], [6.472, 9.926, 0.393], [10.744, 5.499, 3.156], [9.851, 1.593, 8.894], [3.037, 9.751, 4.013], [8.699, 8.619, 0.151], [8.621, 2.176, 2.835], [4.571, 4.161, 5.53], [0.518, 11.099, 7.411], [3.679, 2.479, 1.119], [1.189, 7.341, 3.908], [6.851, 5.627, 7.505], [6.898, 3.383, 1.182], [10.464, 3.446, 4.605], [7.726, 9.9, 9.6], [2.432, 7.293, 8.806]], "Si": [[4.95, 10.08, 11.3], [9.196, 5.99, 3.628], [0.081, 4.565, 4.19], [7.966, 9.954, 11.246], [8.354, 3.491, 1.915], [8.762, 11.036, 5.684], [9.586, 4.73, 11.0], [8.514, 9.498, 8.212], [2.151, 10.154, 0.469], [1.188, 6.9, 5.47], [3.478, 3.783, 0.057], [6.002, 4.923, 1.202], [3.865, 10.929, 4.895], [2.311, 8.032, 7.244], [2.101, 2.121, 9.277]]}}, "run_times": ["melt and quench on the learned potential PET-MAD-S 1.6 (with VASP's single points, to correct its pressure), 6 runs (99 to 103 atoms): 4,812 to 11,141 s each on 4 vCPUs (AMD EPYC, Intel Xeon).", "r²SCAN+rVV10 relaxation in VASP, 6 runs (99 to 103 atoms): 323 to 1,337 s each on 16 vCPUs (AMD EPYC, Intel Xeon).", "r²SCAN response to a field in VASP, 4 runs (101 to 103 atoms): 905 to 2,277 s each on 16 vCPUs (AMD EPYC, Intel Xeon).", "r²SCAN+rVV10 force constants in VASP, 4 runs (101 to 103 atoms): 517 to 973 s each on 16 vCPUs (AMD EPYC).", "r²SCAN+rVV10 elastic constants in VASP, 6 runs (99 to 103 atoms): 1,105 to 1,644 s each on 16 vCPUs (AMD EPYC, Intel Xeon).", "HSE06 levels in VASP, 4 runs (101 to 103 atoms): 195 to 459 s each on 16 vCPUs (AMD EPYC, Intel Xeon).", "r²SCAN optical spectrum in VASP, 4 runs (101 to 103 atoms): 548 to 1,045 s each on 16 vCPUs (AMD EPYC, Intel Xeon)."]}